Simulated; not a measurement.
{"formula": "KCdCoCl5", "space_group": "C2/c", "property": "relaxed structure and formation energy", "method": {"name": "r²SCAN+U+rVV10 (U = 2.3 eV on Co)", "program": "dft", "known_error": "On oxides and halides with a U in our tests, it missed measured formation enthalpies by 0.03 eV per atom and volumes by 2% on average. Its competing phases and elements may have used any of our builds. Put on one zero, their energies agreed within 0.13 meV per atom in nine of ten, but about one magnetic run in fifty ended in another state."}, "notes": ["A learned potential took the relaxation's first steps, and DFT finished it. No distortion of lower symmetry was looked for, except any that an order of spins or orbitals brings, so the crystal may be unstable against one.", "The hull is built from a list of measured and predicted phases of these elements, in the same method. Most of those were relaxed by a learned potential and then loosely by DFT, which in a few left the potential's cell as it was.", "The energies of the metals with a U, and of O₂, F₂ and Cl₂, each have a shift that is fitted to measured formation enthalpies.", "A label such as Cl1 counts that element's sites, in the structure's order.", "The formation energy is relative to bcc K, hcp Cd, Co's fitted energy and Cl₂'s fitted energy.", "Our list of phases has no other structure of this formula, so none was compared.", "Its gap is called direct or indirect in the zone of the magnetic cell, which is twice as large as the crystal's primitive cell and folds its bands.", "In our tests on five chlorides and bromides, the gap in r²SCAN with a U was up to 1.5 eV too narrow.", "r²SCAN+U+rVV10 can choose the wrong magnetic order, or give one to a crystal that really has none."], "caution": "Some of these results are doubtful; see the notes after them.", "values": {"formation_energy_eV_per_atom": -1.451, "energy_above_hull_meV_per_atom": 41, "band_gap_eV": 3.58, "gap_is_direct": false, "least_direct_gap_eV": 3.62, "density_g_per_cm3": 3.05, "volume_Å3_per_atom": 26.42, "magnetic_order": "antiferromagnetic", "kind_of_order_is_decided_in_this_method": true, "net_moment_μB_per_formula_unit": 0.0, "dimensions_of_bonding": 3, "is_polar": false, "nearest_neighbours_Å": {"Co–Cl": 2.27, "Cd–Cl": 2.5, "K–Cl": 3.06}, "neighbours": {"K": "9 Cl (5 at 3.06 to 3.17 and 4 at 3.56 to 3.77 Å)", "Cd": "6 Cl (2 at 2.50, 2 at 2.67 and 2 at 2.73 Å) [CdCl₆ octahedron, angles 83 to 97°]", "Co": "4 Cl (2 at 2.27 and 2 at 2.29 Å) [CoCl₄ tetrahedron, angles 103 to 115°]", "Cl1": "2 Cd at 2.50 Å (132° apart) and 1 K at 3.06 Å", "Cl2": "1 Co at 2.27 Å, 1 Cd at 2.67 Å (Co–Cl–Cd 121°) and 2 K at 3.07 and 3.56 Å", "Cl3": "1 Co at 2.29 Å, 1 Cd at 2.73 Å (Co–Cl–Cd 131°) and 2 K at 3.17 and 3.77 Å"}, "shortest_distances_of_other_pairs_Å": {"K–Co": 3.86}, "lowest_mixture_of_other_formulas": [{"formula": "KCdCl3", "space_group": "Pnma", "share_of_atoms": 0.625, "formation_energy_eV_per_atom": -1.751, "structure_is_from": "the Materials Project"}, {"formula": "CoCl2", "space_group": "R-3m", "share_of_atoms": 0.375, "formation_energy_eV_per_atom": -1.06, "structure_is_from": "the Materials Project"}], "energy_above_that_mixture_meV_per_atom": 41}, "structure": {"cell": {"a": 8.594, "b": 11.592, "c": 9.158, "beta": 112.08}, "sites": [["K", "4e", 0, 0.3516, 0.25], ["Cd", "4a", 0, 0, 0], ["Co", "4e", 0, 0.6844, 0.25], ["Cl", "4e", 0, 0.0873, 0.25], ["Cl", "8f", 0.1236, 0.2061, 0.6183], ["Cl", "8f", 0.1805, 0.4286, 0.9456]], "relaxed_in": "r²SCAN+U+rVV10 (U = 2.3 eV on Co)", "before_relaxation": {"source": "a calculated one from the Alexandria database", "space_group": "C2/c", "cell": {"a": 8.852, "b": 11.779, "c": 9.399, "beta": 112.97}, "sites": [["K", "4e", 0, 0.3478, 0.25], ["Cd", "4a", 0, 0, 0], ["Co", "4e", 0, 0.6851, 0.25], ["Cl", "4e", 0, 0.0841, 0.25], ["Cl", "8f", 0.1167, 0.207, 0.6208], ["Cl", "8f", 0.1793, 0.4287, 0.933]]}}, "notes_on_the_results": {"notes": ["The lowest orders that were compared lie within 1 meV per magnetic atom of each other, so in this method the crystal would order only below about 10 K, if at all, unless other pairs of spins couple more strongly.", "Through its 6 Cl, Cd shares corners with 2 Cd (Cd–Cl–Cd 132°) and 4 Co. Through its 4 Cl, Co shares corners with 4 Cd. That count leaves out K.", "Occupations of the d shells' natural orbitals, out of 1 for each spin, with U = 2.3 eV on Co: Co, majority 1.00 × 5 and minority 0.99 × 2, 0.11 × 2, 0.10.", "The electrons with a U may settle in several states, and this is the lowest that a search found in this cell."]}, "run_times": {"relaxation_and_ground_state": ["The learned potential PET-OMat, first guess at the structure, which DFT may not use (16 atoms): 7 s on 4 vCPUs (AMD EPYC).", "r²SCAN+U+rVV10 single point, 17 runs (spin-polarised): from 6 s (16 atoms, 24 k-points) to 47 s (16 atoms, 100 k-points) on 16 vCPUs, summing to 6.0 min.", "r²SCAN+U+rVV10 single point, 6 runs (16 atoms, 24 k-points): from 20 s (light settings) to 49 s (spin-polarised, light settings) on 4 vCPUs (Intel Xeon), summing to 2.9 min.", "r²SCAN+U+rVV10 search for the lowest filling of the orbitals, 2 runs (spin-polarised, light settings): 1.8 min (32 atoms, 4 k-points) and 2.8 min (16 atoms, 9 k-points) on 4 vCPUs (Intel Xeon).", "r²SCAN+U+rVV10 relaxation (16 atoms, 24 k-points, spin-polarised, 6 steps): 27 s on 16 vCPUs (Intel Xeon).", "r²SCAN+U+rVV10 single point with band energies, 3 runs (32 atoms, 48 k-points, spin-polarised): from 48 s (bands at 34 k-points) to 2.0 min (bands at 63 k-points) on 16 vCPUs, summing to 4.1 min.", "Together these used 3.3 vCPU-hours."]}}